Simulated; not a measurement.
{"material": "amorphous Al₀.₈Sn₀.₂O₁.₆ on 4H-SiC", "family": "amorphous insulators on GaN and silicon carbide", "design": {"channel": "4H-SiC", "host": "Al", "guest": "Sn", "share": 0.2, "nitrogen": 0}, "what": "one cell of amorphous Al₀.₈Sn₀.₂O₁.₆", "formula": "Al36Sn9O72", "method": "Quenched from the melt with the learned potential PET-MAD, which also gave the vibrations, and relaxed with its cell in r²SCAN (our DFT code). The gap with vibrations is from one snapshot, so its difference from the gap at rest is noisy. A gap is at Γ. It passes over one filled level for every 20 anions, and up to as many empty ones that are spread over fewer than ten atoms. Our DFT code is version 0.2.0, and VASP is version 6.6.1, in our patched build r10. PET-MAD gives forces in two ways, as the gradient of its energy and by a quicker direct prediction, which needn't agree with it. This cell was quenched with the gradient, and the glasses in the method's own check against measurements with the direct forces. The optical permittivity is from r²SCAN in VASP.", "check_against_measurements": {"summary": "Barriers for holes were compared with 18 photoemission values from three groups, mostly of simple oxides on GaN. A change of insulator within one group's values was 0.63 eV off, against 1.03 eV for predicting no change, but among the metal oxides alone it was hardly better than predicting no change. Barriers for electrons failed the same check (1.6 eV off, no better than no change), and oxynitrides, the interface's own dipole and the other properties are unchecked.", "properties": {"barrier for holes": {"bar": "missed, with an error in a change of 0.63 eV, where 0.5 was allowed and predicting no change gives 1.03", "least_change_taken_as_resolved": "0.65 eV"}}, "failed": {"barrier for electrons": "an error in a change of 1.63 eV, against a bar of 0.50 and 1.60 for predicting no change"}}, "known_limit": "Against 12 measured cases on GaN and SiC, ten of this method's conduction edges were within about 0.8 eV, as often high as low. MgO's was about 3 eV too low, and that of an oxide of Al and Ti 1.5 eV too high. So a change in the barrier for electrons between insulators was no better than predicting none.", "caveats": ["By our own rule, a cell is partly crystallised if its cations' strongest Bragg peak is over half a perfect crystal's. Glassy ones have 0.15 to 0.4 of it, and some lie between.", "The hybrid's gaps of these glasses can miss those of real films by about 2 eV either way. Silica's is 9.9 eV against a measured 8.9 (Afanas'ev and Stesmans, 2000), and MgO's barriers on GaN are 2.3 eV for holes and 0.1 for electrons, against a measured 1.2 and 2.8 (Supardan and colleagues, 2019)."], "quench_ps": 14.7, "partly_crystallised": false, "density_g_cm3": 3.945, "optical_permittivity_zz": 3.09, "gap_ev": {"r2scan": 3.245, "hse06": 4.361, "dielectric_dependent_pbe0": 5.854, "dielectric_dependent_pbe0_with_vibrations": 5.578}, "cations": {"Al": {"anions_around": 4.611, "median_bond_angstrom": 1.813}, "Sn": {"anions_around": 5.333, "median_bond_angstrom": 2.049}}, "largest_force_left_ev_angstrom": 0.019, "structure_from_learned_potential": {"lattice_angstrom": [[11.076, 0.0, 0.0], [0.0, 11.076, 0.0], [0.0, 0.0, 11.076]], "sites_fractional": [["O", 0.471, 0.92, 0.0759], ["O", 0.9793, 0.4336, 0.0153], ["O", 0.7692, 0.3612, 0.8815], ["O", 0.0565, 0.9518, 0.5088], ["Al", 0.2167, 0.1571, 0.0592], ["O", 0.1863, 0.111, 0.8877], ["O", 0.6663, 0.6703, 0.3881], ["Al", 0.6914, 0.3128, 0.0136], ["Al", 0.6919, 0.4223, 0.7501], ["Al", 0.441, 0.9265, 0.46], ["O", 0.0161, 0.356, 0.2241], ["Al", 0.0989, 0.3104, 0.5181], ["Al", 0.3124, 0.1086, 0.3458], ["O", 0.4677, 0.9905, 0.8319], ["Al", 0.2478, 0.7288, 0.8136], ["O", 0.5313, 0.4493, 0.3128], ["Al", 0.8265, 0.4108, 0.5207], ["Al", 0.7531, 0.1795, 0.2158], ["Al", 0.0398, 0.5704, 0.9358], ["Al", 0.2932, 0.6699, 0.0725], ["O", 0.5401, 0.619, 0.5946], ["O", 0.9307, 0.2984, 0.4684], ["O", 0.6164, 0.1683, 0.9489], ["O", 0.849, 0.8854, 0.1456], ["Al", 0.9979, 0.0519, 0.6149], ["Al", 0.4967, 0.8059, 0.1824], ["O", 0.4851, 0.3014, 0.4534], ["O", 0.7664, 0.7695, 0.6075], ["O", 0.895, 0.5552, 0.518], ["O", 0.6, 0.6975, 0.1238], ["O", 0.2639, 0.3775, 0.8568], ["Al", 0.1615, 0.2416, 0.7577], ["O", 0.2113, 0.2368, 0.3929], ["Sn", 0.5609, 0.5773, 0.9479], ["Sn", 0.448, 0.2169, 0.6047], ["O", 0.0445, 0.906, 0.2606], ["Al", 0.2015, 0.9167, 0.2372], ["Al", 0.0364, 0.8554, 0.8207], ["O", 0.0558, 0.1589, 0.0586], ["O", 0.0527, 0.6951, 0.5863], ["O", 0.5844, 0.7332, 0.853], ["O", 0.2374, 0.0672, 0.1938], ["O", 0.5942, 0.9116, 0.5185], ["O", 0.8811, 0.1067, 0.2942], ["O", 0.8212, 0.2664, 0.1022], ["Al", 0.3957, 0.6608, 0.5855], ["Sn", 0.5167, 0.1071, 0.099], ["O", 0.1915, 0.8548, 0.7295], ["O", 0.3632, 0.813, 0.5524], ["O", 0.7953, 0.4746, 0.2711], ["O", 0.251, 0.5269, 0.2285], ["O", 0.9773, 0.5111, 0.797], ["Sn", 0.0112, 0.8103, 0.1041], ["Al", 0.282, 0.4341, 0.0024], ["Sn", 0.1764, 0.832, 0.544], ["O", 0.8215, 0.3546, 0.6703], ["Sn", 0.1853, 0.3735, 0.2778], ["O", 0.7939, 0.8979, 0.4005], ["O", 0.3043, 0.6139, 0.7125], ["O", 0.376, 0.5672, 0.4559], ["O", 0.6721, 0.4567, 0.5199], ["Al", 0.3418, 0.0889, 0.8519], ["Al", 0.0441, 0.6055, 0.441], ["O", 0.184, 0.7066, 0.4092], ["Al", 0.6191, 0.075, 0.8116], ["O", 0.0883, 0.1794, 0.615], ["O", 0.4472, 0.1574, 0.2652], ["O", 0.3713, 0.144, 0.0003], ["O", 0.6606, 0.4766, 0.0607], ["O", 0.1134, 0.4544, 0.4324], ["O", 0.5915, 0.1872, 0.7008], ["O", 0.3532, 0.7605, 0.933], ["O", 0.555, 0.4528, 0.8242], ["O", 0.6816, 0.0458, 0.158], ["Al", 0.6547, 0.8274, 0.3932], ["Al", 0.5527, 0.2828, 0.3118], ["Al", 0.4988, 0.8599, 0.9249], ["Al", 0.504, 0.4616, 0.4926], ["O", 0.705, 0.964, 0.7274], ["O", 0.397, 0.0793, 0.4928], ["Al", 0.0087, 0.0842, 0.9116], ["Al", 0.7702, 0.9801, 0.039], ["O", 0.4199, 0.4016, 0.6313], ["Al", 0.6912, 0.624, 0.5574], ["O", 0.9473, 0.6529, 0.0473], ["Al", 0.3021, 0.631, 0.3328], ["O", 0.7027, 0.2259, 0.3643], ["O", 0.1919, 0.7923, 0.1291], ["O", 0.7436, 0.5744, 0.7154], ["Al", 0.295, 0.4479, 0.7159], ["Sn", 0.9382, 0.5203, 0.1805], ["O", 0.2917, 0.9389, 0.367], ["Al", 0.9102, 0.3613, 0.8064], ["O", 0.0962, 0.705, 0.8587], ["O", 0.8556, 0.0705, 0.9501], ["Sn", 0.6448, 0.5579, 0.2343], ["O", 0.1683, 0.3748, 0.6524], ["O", 0.9974, 0.9999, 0.7619], ["O", 0.5234, 0.8738, 0.3187], ["O", 0.8827, 0.7811, 0.8115], ["Al", 0.7242, 0.8249, 0.8059], ["O", 0.3767, 0.7106, 0.2135], ["O", 0.0477, 0.92, 0.967], ["O", 0.8459, 0.0691, 0.5552], ["Al", 0.839, 0.1726, 0.4343], ["O", 0.3184, 0.178, 0.7232], ["Al", 0.8949, 0.9489, 0.2914], ["Al", 0.7454, 0.9357, 0.5731], ["O", 0.0144, 0.2482, 0.8365], ["O", 0.9946, 0.6439, 0.2912], ["O", 0.1853, 0.5632, 0.0061], ["Sn", 0.9092, 0.6444, 0.6871], ["O", 0.2437, 0.3157, 0.1072], ["O", 0.4029, 0.541, 0.0273], ["O", 0.6076, 0.2663, 0.156], ["O", 0.6677, 0.9105, 0.9397], ["Al", 0.9749, 0.2873, 0.0824]]}, "structure_after_r2scan": {"lattice_angstrom": [[11.204, -0.092, 0.144], [-0.092, 10.895, 0.072], [0.144, 0.072, 11.008]], "sites_fractional": [["O", 0.4718, 0.9214, 0.0742], ["O", 0.9845, 0.4292, 0.0127], ["O", 0.7692, 0.3546, 0.8755], ["O", 0.0498, 0.9488, 0.5123], ["Al", 0.2158, 0.154, 0.0609], ["O", 0.1866, 0.1078, 0.8908], ["O", 0.6683, 0.6705, 0.3975], ["Al", 0.6941, 0.3152, 0.0128], ["Al", 0.6907, 0.3981, 0.7355], ["Al", 0.4427, 0.9308, 0.4674], ["O", 0.0159, 0.3528, 0.2236], ["Al", 0.0979, 0.3122, 0.5193], ["Al", 0.3106, 0.1108, 0.3501], ["O", 0.4721, 0.9958, 0.8299], ["Al", 0.2484, 0.7361, 0.8097], ["O", 0.5391, 0.4536, 0.3139], ["Al", 0.8298, 0.4112, 0.5177], ["Al", 0.7505, 0.175, 0.213], ["Al", 0.0434, 0.5683, 0.933], ["Al", 0.2947, 0.6755, 0.0689], ["O", 0.5386, 0.6146, 0.5954], ["O", 0.9321, 0.2998, 0.4612], ["O", 0.6167, 0.1698, 0.9485], ["O", 0.8489, 0.8773, 0.152], ["Al", 0.9938, 0.0517, 0.6171], ["Al", 0.4995, 0.8115, 0.1862], ["O", 0.4863, 0.3037, 0.4535], ["O", 0.7573, 0.7733, 0.6212], ["O", 0.8934, 0.5606, 0.5131], ["O", 0.6148, 0.7165, 0.1397], ["O", 0.2587, 0.3765, 0.8563], ["Al", 0.1601, 0.2387, 0.7597], ["O", 0.2106, 0.2384, 0.3952], ["Sn", 0.5615, 0.5647, 0.9262], ["Sn", 0.4487, 0.2219, 0.6076], ["O", 0.0419, 0.9057, 0.2658], ["Al", 0.198, 0.915, 0.2447], ["Al", 0.035, 0.8536, 0.8211], ["O", 0.0564, 0.1524, 0.0643], ["O", 0.0536, 0.6952, 0.5842], ["O", 0.5801, 0.7299, 0.8451], ["O", 0.2384, 0.0668, 0.1989], ["O", 0.5933, 0.9177, 0.5225], ["O", 0.8783, 0.1059, 0.289], ["O", 0.8209, 0.271, 0.1027], ["Al", 0.3972, 0.6611, 0.5848], ["Sn", 0.5147, 0.108, 0.0988], ["O", 0.1917, 0.8629, 0.7258], ["O", 0.3637, 0.8142, 0.5564], ["O", 0.7945, 0.4788, 0.2695], ["O", 0.2564, 0.5261, 0.2259], ["O", 0.9782, 0.5097, 0.7961], ["Sn", 0.0125, 0.8041, 0.1125], ["Al", 0.2809, 0.4362, 0.0], ["Sn", 0.1787, 0.8381, 0.54], ["O", 0.8334, 0.3484, 0.666], ["Sn", 0.1826, 0.3728, 0.2752], ["O", 0.7902, 0.8977, 0.4055], ["O", 0.3032, 0.6163, 0.7129], ["O", 0.379, 0.5725, 0.4521], ["O", 0.6731, 0.4478, 0.5322], ["Al", 0.3411, 0.0868, 0.8542], ["Al", 0.0456, 0.6104, 0.4369], ["O", 0.1856, 0.7104, 0.4036], ["Al", 0.6193, 0.0854, 0.8084], ["O", 0.088, 0.1784, 0.616], ["O", 0.4464, 0.1585, 0.2671], ["O", 0.3705, 0.1428, 0.0014], ["O", 0.6592, 0.4838, 0.0535], ["O", 0.1118, 0.4573, 0.43], ["O", 0.5983, 0.2071, 0.6992], ["O", 0.3508, 0.769, 0.9282], ["O", 0.5558, 0.4302, 0.8165], ["O", 0.6766, 0.0401, 0.1588], ["Al", 0.6499, 0.8291, 0.396], ["Al", 0.5554, 0.2841, 0.3121], ["Al", 0.5019, 0.8596, 0.9226], ["Al", 0.5059, 0.4662, 0.4914], ["O", 0.7052, 0.9728, 0.7293], ["O", 0.396, 0.0822, 0.4973], ["Al", 0.0071, 0.0789, 0.9179], ["Al", 0.7677, 0.9677, 0.0433], ["O", 0.4127, 0.4052, 0.6287], ["Al", 0.6904, 0.6225, 0.5652], ["O", 0.9477, 0.6501, 0.0436], ["Al", 0.3037, 0.6323, 0.3298], ["O", 0.702, 0.2231, 0.3632], ["O", 0.1924, 0.794, 0.1323], ["O", 0.7439, 0.5651, 0.7171], ["Al", 0.2888, 0.4498, 0.7145], ["Sn", 0.9398, 0.5163, 0.1773], ["O", 0.2816, 0.9405, 0.3788], ["Al", 0.9116, 0.3576, 0.8054], ["O", 0.0984, 0.7043, 0.8538], ["O", 0.8561, 0.0676, 0.9621], ["Sn", 0.6502, 0.567, 0.2315], ["O", 0.1647, 0.3769, 0.6526], ["O", 0.9937, 1.0, 0.7659], ["O", 0.517, 0.8753, 0.3266], ["O", 0.8832, 0.7781, 0.8108], ["Al", 0.7262, 0.8239, 0.799], ["O", 0.3789, 0.7129, 0.2071], ["O", 0.0451, 0.9141, 0.9693], ["O", 0.8465, 0.0713, 0.5543], ["Al", 0.8392, 0.1736, 0.4295], ["O", 0.3182, 0.1767, 0.7243], ["Al", 0.8934, 0.9464, 0.2933], ["Al", 0.7432, 0.9392, 0.5736], ["O", 0.0142, 0.2447, 0.8407], ["O", 0.9999, 0.6454, 0.2826], ["O", 0.1863, 0.5662, 0.006], ["Sn", 0.9091, 0.6411, 0.6874], ["O", 0.2422, 0.3148, 0.1059], ["O", 0.4042, 0.5439, 0.0152], ["O", 0.6089, 0.2668, 0.1552], ["O", 0.6698, 0.8988, 0.9413], ["Al", 0.9748, 0.2812, 0.0821]]}, "run_times": ["r²SCAN and HSE06 on the channel's crystal in our DFT code (8 atoms): 8 s on 16 vCPUs (Intel Xeon).", "melt and quench of the insulator on the channel with PET-MAD, 10 runs (297 atoms): 1,209 to 7,583 s each on 16 vCPUs (AMD EPYC).", "r²SCAN relaxation of the stack in our DFT code, 10 runs (393 atoms): 218 to 491 s each on 16 vCPUs (AMD EPYC, Intel Xeon).", "melt, quench and vibrations of the glass with PET-MAD, on its energy's gradient, 6 runs (117 atoms): 5,423 to 5,804 s each on 4 vCPUs (AMD EPYC).", "r²SCAN relaxation of the glass in our DFT code, 6 runs (117 atoms): 84 to 351 s each on 16 vCPUs (AMD EPYC, Intel Xeon).", "levels of the glass in our DFT code, once with HSE06 and twice with dielectric-dependent PBE0, 6 runs (117 atoms): 170 to 510 s each on 16 vCPUs (AMD EPYC, Intel Xeon)."]}